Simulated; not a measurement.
{"formula": "Ba3Zn2Ga9", "space_group": "Immm", "property": "electric field gradients and quadrupole couplings", "method": {"name": "r²SCAN", "program": "dft", "known_error": "In our tests on 74 crystals, 83 quadrupole couplings of various elements lay typically 10% from the measured ones, and within 25% four times in five, though small ones can be far off."}, "notes": ["The gradients are for atoms at rest. Vzz is the tensor's principal value of largest size. A coupling is the size of eQVzz/h, for the isotope's tabulated quadrupole moment Q (Stone, IAEA, INDC(NDS)-0833, 2021). A site's number counts its element's sites in the structure's order."], "caution": "Some of these results are doubtful; see the notes after them.", "structure": {"cell": {"a": 4.625, "b": 10.003, "c": 13.749}, "sites": [["Ba", "2a", 0, 0, 0], ["Ba", "4i", 0, 0, 0.3114], ["Zn", "4h", 0, 0.2169, 0.5], ["Ga", "2d", 0.5, 0, 0.5], ["Ga", "8l", 0, 0.2725, 0.151], ["Ga", "8l", 0, 0.3643, 0.3399]], "relaxed_in": "r²SCAN", "starting_structure": "a guess, made by putting other elements into a known structure and scaling its cell"}, "values": {"sites": {"Ba1": {"Vzz_1e21_V_per_m2": 3.2, "asymmetry": 0.57, "isotope": "137Ba", "quadrupole_coupling_size_MHz": 18.3, "highest_NQR_line_MHz": 9.6}, "Ba2": {"Vzz_1e21_V_per_m2": -4.64, "asymmetry": 0.87, "isotope": "137Ba", "quadrupole_coupling_size_MHz": 26.5, "highest_NQR_line_MHz": 14.8}, "Zn": {"Vzz_1e21_V_per_m2": 2.26, "asymmetry": 0.89, "isotope": "67Zn", "quadrupole_coupling_size_MHz": 6.67, "highest_NQR_line_MHz": 1.8}, "Ga1": {"Vzz_1e21_V_per_m2": -2.33, "asymmetry": 0.99, "isotope": "69Ga", "quadrupole_coupling_size_MHz": 9.65, "highest_NQR_line_MHz": 5.55}, "Ga2": {"Vzz_1e21_V_per_m2": -5.6, "asymmetry": 0.98, "isotope": "69Ga", "quadrupole_coupling_size_MHz": 23.2, "highest_NQR_line_MHz": 13.3}, "Ga3": {"Vzz_1e21_V_per_m2": -1.47, "asymmetry": 0.29, "Vzz_axis": "along a", "isotope": "69Ga", "quadrupole_coupling_size_MHz": 6.09, "highest_NQR_line_MHz": 3.09}}}, "ground_state": {"method": "r²SCAN", "program": "dft", "energy_above_hull_meV_per_atom": 127, "magnetic_order": "none"}, "notes_on_the_results": {"notes": ["At Ga1, a coarser mesh of k-points changes the gradient by 11%.", "By Löwdin's projections, Ga1's p orbital along the axis of Vzz holds 0.65 electrons, and the two across it 0.73 each on average; Ga2's p orbital along the axis of Vzz holds 0.73 electrons, and the two across it 0.65 each on average; Ga3's p orbital along the axis of Vzz holds 0.73 electrons, and the two across it 0.75 each on average. These counts move charge from anions to cations, so they compare only between sites with like neighbours, and to about 0.03 electron. In our tests an imbalance of under 0.2 electron followed the gradient poorly.", "At Ba1, Ba2 and Zn, a coarser mesh of k-points may change the gradient by up to a quarter, or by 0.04 × 10²¹ V/m² where it is small.", "Where the asymmetry is near 1, Vzz's sign and axis say little."]}, "run_times": {"this_property": ["r²SCAN single point with electric field gradients, 2 runs (14 atoms): 11 s (288 k-points) and 18 s (675 k-points) on 16 vCPUs (AMD EPYC).", "r²SCAN single point (14 atoms, 288 k-points): 16 s on 16 vCPUs (AMD EPYC).", "Together these used 12 vCPU-minutes."]}}